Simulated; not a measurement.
{"material": "amorphous SiO₂/largely crystalline HfO₂ with an oxide layer of 50% Eu and 50% Rb", "family": "dipole layers between amorphous silica and largely crystalline hafnia", "design": {"dopant": "Eu", "codopant": "Rb", "share": 50}, "added_cations_1e14_per_cm2": {"Eu": 3.63, "Rb": 3.63}, "method": "Learned potentials made this structure. NEP89 quenched the two films, and PET-MAD relaxed them, and then, with every mass set to 25 u, melted the middle of the stack at 5000 K, held it at 3200 K for 4.5 ps, cooled it to 1400 K in 9 ps and then to 100 K, and relaxed it. r²SCAN in VASP at 420 eV (PAW, Γ point, dipole correction) then relaxed it for up to 12 steps, towards 0.12 eV/Å. Atoms tagged 0 stayed where the potentials put them, and those tagged 2 moved as one body. A threshold shift is the vacuum step of a blank, which is the same stack with a layer of HfO₂, less this stack's. The learned potential is poor for open 4f shells, so it melted Y in place of Eu, and only the DFT relaxation tells the two apart. There Eu is trivalent, with its 4f electrons held in the core, so their levels are left out of the gap. Our DFT code has no PAW file of Eu, Gd or Yb with 4f in the core, so VASP calculated these cells. The undoped ones are our DFT code's.", "check_against_measurements": "This method missed its check: for six elements, differences between mean shifts were 0.32 V off, where 0.25 was allowed and predicting no change gives 0.44. That supports a large change's direction, and not its size. The other quantities are unchecked. No measured shift was compared for Eu. No measured shift was compared for Rb.", "limits": "There is no silicon channel, gate metal or fixed charge, and the layer was put at the interface by hand. The potentials have no explicit long-range electrostatics. PET-MAD's energies favour large dipoles more than r²SCAN's do, so it probably exaggerates differences between layers. The slab's free faces can set its gap. The melt's height is fixed by an assumed volume for each oxide, which the added thickness mostly repeats.", "note": "This is one small glass. Its step scatters from glass to glass by 0.6 to 1.2 V, depending on the layer, so only the mean of many is a prediction. A state's shares are of its weight inside VASP's PAW spheres, and another division would give other shares.", "zero_of_the_shifts": "The blank only adds HfO₂ to HfO₂, which should shift nothing, yet its vacuum step lies 0.26 ± 0.05 V from that of the stack with no layer, for an unknown cause. So the zero of these shifts is unsure by about that much, and those from the blank were mostly more negative than the measured ones.", "threshold_shift_of_all_cells_V": {"mean": -1.35, "standard_error": 0.097, "cells": 124, "mean_from_the_stack_with_no_layer": -1.085}, "r2SCAN": {"vacuum_step_hafnia_less_silica_eV": -0.116, "slab_gap_eV": 3.546, "highest_filled_state_shares": {"O": 0.87, "Si": 0.0, "Hf": 0.13, "Rb": 0.0, "Eu": 0.0}, "lowest_empty_state_shares": {"O": 0.5, "Si": 0.21, "Hf": 0.03, "Rb": 0.05, "Eu": 0.2}, "threshold_shift_V": -1.175, "largest_force_left_eV_per_angstrom": 0.135, "dopants": {"Eu": {"effective_coordination_number": 4.82, "oxygen_bond_angstrom": 2.262, "share_of_its_oxygens_on_Si": 0.58, "share_of_its_oxygens_on_Hf": 0.42}, "Rb": {"effective_coordination_number": 5.22, "oxygen_bond_angstrom": 2.953, "share_of_its_oxygens_on_Si": 0.52, "share_of_its_oxygens_on_Hf": 0.57}}, "Si_O_Si_bridges": 43, "oxygens_on_one_Si": 10, "O_O_bonds": 0}, "structure_from_the_learned_potentials": {"cell_angstrom": [10.5, 10.5, 29.0], "elements": "O Si O Si O O O Si Si Si Si O O O O O O O Si O O O O O O O O Si Si O O O Si Si Si Si O O O O O Si O Si Si O O Si O O O Si Si Si O O Si O O O O O O O O O O Si Si O O Si O O O Hf Hf O O O O Hf Hf O O Hf O O O Hf Hf O Hf O O O O O O Hf Hf Hf O Hf Hf O O O O O O O O O Hf Hf Hf O O O O Hf Hf O O O Hf O O Hf O Hf Hf O Hf O O O O Hf O O O O O Rb O Eu Rb Rb O Eu O Rb O Eu Eu O O O", "tags": "0001110010001000011100110010001011000011000011100001111111001111101111101221112211222212211111211122221112111111111222212222221111212121221222221111111111111111", "positions_angstrom": [[5.39, 8.342, 5.648], [2.246, 3.444, 5.732], [2.34, 6.485, 7.716], [3.494, 8.887, 10.77], [9.002, 5.298, 10.439], [5.754, 1.761, 14.76], [1.194, 2.421, 5.014], [0.856, 8.887, 6.23], [7.748, 4.462, 9.869], [4.861, 2.137, 6.346], [2.404, 6.354, 6.087], [0.125, 1.775, 7.34], [9.563, 9.25, 10.219], [1.341, 10.381, 5.793], [5.27, 7.155, 7.964], [6.27, 3.005, 6.358], [5.158, 4.375, 8.207], [3.312, 3.628, 9.881], [1.6, 0.961, 11.025], [4.578, 5.794, 12.192], [3.773, 2.955, 5.44], [7.704, 4.504, 8.242], [0.491, 7.921, 12.012], [7.15, 5.092, 13.258], [3.962, 6.274, 5.718], [1.108, 8.76, 7.828], [2.518, 7.864, 9.968], [6.443, 4.4, 7.211], [5.823, 9.786, 6.262], [7.312, 9.922, 5.673], [7.454, 0.325, 10.151], [1.628, 7.661, 5.492], [6.249, 5.781, 12.12], [6.958, 1.783, 10.688], [0.986, 2.712, 8.32], [5.941, 8.342, 8.819], [6.418, 5.698, 6.219], [5.719, 9.681, 7.89], [2.789, 10.335, 10.753], [2.291, 6.239, 13.134], [4.353, 1.982, 7.898], [0.433, 1.247, 5.836], [5.031, 0.62, 5.788], [8.786, 10.09, 6.226], [9.998, 9.232, 11.795], [5.011, 8.716, 10.147], [4.725, 0.428, 12.693], [1.553, 7.498, 8.73], [9.752, 8.802, 5.963], [9.444, 0.815, 5.374], [1.853, 4.984, 5.397], [0.751, 6.424, 12.57], [0.013, 5.23, 9.903], [3.797, 6.909, 13.136], [3.6, 0.569, 16.899], [1.832, 2.177, 12.038], [5.372, 1.813, 13.19], [5.609, 2.345, 10.043], [0.121, 3.906, 8.967], [8.699, 10.322, 7.841], [7.49, 8.312, 9.192], [6.489, 5.143, 10.628], [6.631, 7.368, 12.335], [0.279, 6.64, 9.202], [1.296, 1.636, 9.546], [2.088, 3.343, 7.331], [0.895, 5.259, 11.32], [8.338, 9.725, 9.302], [4.546, 3.108, 9.043], [8.069, 2.929, 10.361], [4.625, 3.176, 12.896], [5.295, 6.881, 6.362], [7.611, 0.594, 16.573], [7.9, 0.568, 23.982], [7.572, 9.318, 22.168], [5.01, 5.952, 19.713], [5.606, 0.544, 16.346], [6.304, 7.577, 20.281], [10.34, 0.573, 23.931], [5.043, 9.324, 21.972], [1.324, 9.36, 18.326], [2.381, 0.728, 18.432], [1.209, 4.068, 22.457], [2.649, 4.066, 23.983], [5.09, 7.572, 23.93], [9.045, 5.818, 23.557], [5.773, 4.086, 20.196], [7.9, 4.068, 23.986], [2.322, 2.318, 22.169], [10.224, 2.152, 19.863], [5.244, 7.766, 16.324], [8.666, 2.452, 18.677], [7.746, 0.718, 18.571], [5.841, 9.247, 17.889], [2.65, 0.567, 23.983], [6.351, 0.525, 20.283], [7.381, 7.264, 15.911], [0.875, 2.134, 18.158], [7.572, 2.319, 22.17], [3.794, 5.817, 23.558], [3.795, 9.316, 23.557], [6.459, 4.069, 22.458], [3.291, 2.7, 18.919], [10.112, 5.964, 19.85], [10.227, 9.334, 19.807], [2.322, 9.318, 22.169], [9.078, 0.483, 20.201], [5.677, 9.39, 15.081], [2.033, 4.076, 16.362], [5.895, 1.762, 18.071], [1.095, 0.602, 20.312], [1.071, 7.571, 20.319], [3.792, 7.801, 19.792], [5.704, 6.412, 17.876], [4.998, 2.216, 19.78], [1.208, 0.568, 22.458], [9.046, 2.318, 23.559], [10.34, 4.073, 23.927], [10.294, 2.325, 21.973], [0.622, 4.058, 20.191], [7.9, 7.568, 23.982], [1.209, 7.568, 22.455], [9.045, 9.318, 23.558], [2.649, 7.566, 23.981], [10.293, 9.327, 21.971], [10.293, 5.827, 21.972], [5.103, 9.297, 19.835], [8.789, 9.098, 12.887], [3.821, 0.342, 19.794], [2.26, 7.434, 18.514], [2.322, 5.816, 22.168], [1.906, 4.083, 18.196], [6.459, 7.568, 22.457], [3.255, 5.486, 18.908], [6.458, 0.567, 22.456], [8.883, 9.44, 18.233], [7.572, 5.817, 22.171], [10.34, 7.573, 23.928], [8.601, 5.54, 18.723], [3.794, 2.317, 23.559], [5.044, 2.324, 21.974], [5.09, 4.072, 23.93], [5.09, 0.569, 23.929], [5.043, 5.826, 21.973], [10.148, 5.986, 13.621], [9.52, 3.116, 12.888], [6.861, 1.676, 12.321], [8.179, 6.922, 13.965], [10.132, 9.953, 15.88], [9.147, 4.042, 16.593], [4.536, 6.949, 14.529], [2.968, 3.97, 11.901], [3.751, 8.336, 12.321], [4.68, 4.173, 15.818], [9.082, 7.69, 20.081], [6.168, 9.451, 12.968], [7.718, 7.469, 18.339], [0.811, 5.993, 18.184], [3.366, 7.79, 16.923], [0.398, 0.105, 11.829]]}, "structure_after_r2SCAN": {"cell_angstrom": [10.5, 10.5, 29.0], "elements": "O Si O Si O O O Si Si Si Si O O O O O O O Si O O O O O O O O Si Si O O O Si Si Si Si O O O O O Si O Si Si O O Si O O O Si Si Si O O Si O O O O O O O O O O Si Si O O Si O O O Hf Hf O O O O Hf Hf O O Hf O O O Hf Hf O Hf O O O O O O Hf Hf Hf O Hf Hf O O O O O O O O O Hf Hf Hf O O O O Hf Hf O O O Hf O O Hf O Hf Hf O Hf O O O O Hf O O O O O Rb O Eu Rb Rb O Eu O Rb O Eu Eu O O O", "tags": "0001110010001000011100110010001011000011000011100001111111001111101111101221112211222212211111211122221112111111111222212222221111212121221222221111111111111111", "positions_angstrom": [[5.39, 8.342, 5.648], [2.246, 3.444, 5.732], [2.34, 6.485, 7.716], [3.526, 8.917, 10.743], [9.057, 5.253, 10.47], [6.142, 1.848, 14.578], [1.194, 2.421, 5.014], [0.856, 8.887, 6.23], [7.835, 4.389, 9.85], [4.861, 2.137, 6.346], [2.404, 6.354, 6.087], [0.125, 1.775, 7.34], [9.672, 9.136, 10.094], [1.341, 10.381, 5.793], [5.27, 7.155, 7.964], [6.27, 3.005, 6.358], [5.158, 4.375, 8.207], [3.396, 3.555, 9.967], [1.691, 0.974, 10.988], [4.666, 5.846, 12.065], [3.773, 2.955, 5.44], [7.704, 4.504, 8.242], [0.522, 7.872, 12.02], [7.227, 5.114, 13.181], [3.962, 6.274, 5.718], [1.108, 8.76, 7.828], [2.525, 7.904, 9.947], [6.443, 4.4, 7.211], [5.823, 9.786, 6.262], [7.312, 9.922, 5.673], [7.525, 0.203, 10.136], [1.628, 7.661, 5.492], [6.332, 5.76, 12.014], [7.082, 1.716, 10.562], [0.986, 2.712, 8.32], [5.941, 8.342, 8.819], [6.418, 5.698, 6.219], [5.719, 9.681, 7.89], [2.89, 10.387, 10.668], [2.447, 6.307, 13.128], [4.353, 1.982, 7.898], [0.433, 1.247, 5.836], [5.031, 0.62, 5.788], [8.786, 10.09, 6.226], [10.104, 9.206, 11.667], [5.051, 8.736, 10.142], [4.826, 0.492, 12.625], [1.553, 7.498, 8.73], [9.752, 8.802, 5.963], [9.444, 0.815, 5.374], [1.853, 4.984, 5.397], [0.923, 6.382, 12.54], [0.064, 5.226, 9.91], [3.967, 6.959, 13.063], [4.252, 0.579, 16.624], [1.886, 2.118, 12.081], [5.575, 1.832, 13.08], [5.744, 2.282, 9.919], [0.121, 3.906, 8.967], [8.699, 10.322, 7.841], [7.509, 8.256, 9.119], [6.538, 4.981, 10.586], [6.803, 7.328, 12.022], [0.276, 6.636, 9.181], [1.341, 1.665, 9.535], [2.088, 3.343, 7.331], [1.033, 5.291, 11.252], [8.398, 9.629, 9.259], [4.596, 3.088, 9.06], [8.213, 2.837, 10.232], [4.921, 3.233, 12.748], [5.295, 6.881, 6.362], [8.25, 0.7, 16.197], [8.603, 0.671, 23.601], [8.274, 9.421, 21.787], [5.645, 6.052, 19.413], [6.23, 0.578, 16.092], [6.97, 7.682, 19.919], [11.043, 0.676, 23.55], [5.746, 9.427, 21.591], [1.988, 9.466, 18.023], [3.054, 0.817, 18.136], [1.912, 4.17, 22.076], [3.352, 4.169, 23.602], [5.793, 7.675, 23.549], [9.748, 5.921, 23.176], [6.437, 4.187, 19.816], [8.602, 4.17, 23.605], [3.025, 2.42, 21.788], [10.924, 2.264, 19.492], [5.76, 7.863, 16.075], [9.404, 2.564, 18.255], [8.449, 0.864, 18.199], [6.446, 9.324, 17.548], [3.353, 0.67, 23.602], [7.05, 0.617, 19.907], [7.831, 7.285, 15.658], [1.586, 2.238, 17.793], [8.275, 2.422, 21.789], [4.497, 5.92, 23.177], [4.498, 9.419, 23.176], [7.162, 4.172, 22.077], [3.995, 2.798, 18.563], [10.797, 6.057, 19.493], [10.892, 9.447, 19.446], [3.025, 9.421, 21.788], [9.767, 0.612, 19.818], [6.218, 9.435, 14.796], [2.816, 4.194, 16.014], [6.578, 1.855, 17.732], [1.777, 0.726, 19.954], [1.743, 7.666, 19.969], [4.458, 7.912, 19.468], [6.261, 6.5, 17.568], [5.682, 2.31, 19.437], [1.911, 0.671, 22.077], [9.748, 2.421, 23.178], [11.043, 4.176, 23.546], [10.997, 2.428, 21.592], [1.316, 4.157, 19.81], [8.603, 7.67, 23.602], [1.912, 7.671, 22.074], [9.748, 9.42, 23.177], [3.352, 7.669, 23.6], [10.996, 9.43, 21.59], [10.996, 5.93, 21.591], [5.761, 9.403, 19.511], [8.863, 9.178, 12.692], [4.51, 0.457, 19.476], [2.909, 7.512, 18.236], [3.025, 5.919, 21.788], [2.626, 4.173, 17.849], [7.162, 7.671, 22.076], [3.895, 5.584, 18.629], [7.162, 0.67, 22.076], [9.563, 9.577, 17.864], [8.275, 5.92, 21.79], [11.044, 7.676, 23.547], [9.3, 5.609, 18.369], [4.498, 2.42, 23.178], [5.747, 2.426, 21.594], [5.792, 4.175, 23.549], [5.793, 0.672, 23.548], [5.746, 5.929, 21.592], [10.363, 5.821, 13.573], [9.367, 2.928, 12.992], [7.024, 1.591, 12.178], [8.44, 6.966, 13.688], [10.846, 10.228, 15.556], [10.091, 4.271, 16.235], [4.902, 7.038, 14.328], [3.063, 3.938, 12.052], [3.779, 8.386, 12.275], [5.546, 4.295, 15.685], [9.788, 7.792, 19.709], [6.403, 9.494, 12.629], [8.359, 7.561, 17.979], [1.491, 6.07, 17.829], [3.904, 7.939, 16.62], [0.492, 0.058, 11.696]]}, "run_times": ["melt and quench of 2 cells with the learned potential PET-MAD, 64 runs (160 atoms): 1,997 to 6,272 s each on 4 vCPUs (AMD EPYC, Intel Xeon).", "r²SCAN relaxation in VASP, 124 runs (160 atoms): 859 to 5,820 s each on 16 vCPUs (AMD EPYC, Intel Xeon).", "HSE06 single point in VASP, 4 runs (160 atoms): 1,174 to 1,704 s each on 16 vCPUs (AMD EPYC).", "r²SCAN relaxation in VASP, with no result as it passed its time limit: 24,004 s on 16 vCPUs (AMD EPYC)."]}